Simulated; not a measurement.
{"formula": "TiV2Re3", "space_group": "P4/mmm", "property": "electric field gradients and quadrupole couplings", "method": {"name": "r²SCAN", "program": "dft", "known_error": "In our tests on 74 crystals, 83 quadrupole couplings of various elements lay typically 10% from the measured ones, and within 25% four times in five, though small ones can be far off."}, "notes": ["The gradients are for atoms at rest. Vzz is the tensor's principal value of largest size. A coupling is the size of eQVzz/h, for the isotope's tabulated quadrupole moment Q (Stone, IAEA, INDC(NDS)-0833, 2021). A site's number counts its element's sites in the structure's order. The gradients are calculated with harder PAW data than usual, which can change the gradients at elements other than Re by about a tenth.", "Spin–orbit coupling is left out, which can move the gradients at and beside Re. In our tests it moved some heavy elements' by next to nothing, and Bi's in Bi₂Se₃ by over half."], "caution": "Some of these results are doubtful; see the notes after them.", "values": {"sites": {"Ti": {"Vzz_1e21_V_per_m2": 0.54, "asymmetry": 0.0, "isotope": "49Ti", "quadrupole_coupling_size_MHz": 3.2, "highest_NQR_line_MHz": 0.685}, "V": {"Vzz_1e21_V_per_m2": -0.43, "asymmetry": 0.0, "isotope": "51V", "quadrupole_coupling_size_MHz": 0.535, "highest_NQR_line_MHz": 0.115}, "Re1": {"Vzz_1e21_V_per_m2": -3.28, "asymmetry": 0.0, "Vzz_axis": "along c", "isotope": "187Re", "quadrupole_coupling_size_MHz": 154, "highest_NQR_line_MHz": 46.1}, "Re2": {"Vzz_1e21_V_per_m2": 3.16, "asymmetry": 0.0, "Vzz_axis": "along c", "isotope": "187Re", "quadrupole_coupling_size_MHz": 148, "highest_NQR_line_MHz": 44.4}}}, "structure": {"cell": {"a": 3.044, "c": 9.18}, "sites": [["Ti", "1a", 0, 0, 0], ["V", "2g", 0, 0, 0.335], ["Re", "1d", 0.5, 0.5, 0.5], ["Re", "2h", 0.5, 0.5, 0.1746]], "relaxed_in": "r²SCAN", "starting_structure": "a calculated one from the Open Quantum Materials Database"}, "ground_state": {"method": "r²SCAN", "program": "dft", "energy_above_hull_meV_per_atom": 0, "magnetic_order": "none"}, "notes_on_the_results": {"notes": ["By Löwdin's projections, Re1's d orbitals hold 6.05 electrons, and dxy + dx²−y² − (dxz + dyz)/2 − dz² is +0.01, with z along the axis of Vzz; Re2's d orbitals hold 6.10 electrons, and dxy + dx²−y² − (dxz + dyz)/2 − dz² is −0.01, with z along the axis of Vzz. These counts move charge from anions to cations, so they compare only between sites with like neighbours, and to about 0.03 electron. A positive imbalance makes Vzz more positive, but uneven p orbitals, which aren't counted, often outweigh it.", "At Ti and V, a coarser mesh of k-points may change the gradient by up to a quarter, or by 0.04 × 10²¹ V/m² where it is small."]}, "run_times": {"this_property": ["r²SCAN single point with electric field gradients (6 atoms, 4,704 k-points, 800 eV cutoff): 13 s on 16 vCPUs (AMD EPYC).", "r²SCAN single point with electric field gradients (6 atoms, 2,250 k-points, 800 eV cutoff): 68 s on 4 vCPUs (Intel Xeon).", "r²SCAN single point (6 atoms, 1,014 k-points): 18 s on 4 vCPUs (Intel Xeon).", "Together these used 9.2 vCPU-minutes."]}}